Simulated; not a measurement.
{"material": "amorphous SiO₂/largely crystalline HfO₂ with an oxide layer of 50% Mo and 50% Tm", "family": "dipole layers between amorphous silica and largely crystalline hafnia", "design": {"dopant": "Mo", "codopant": "Tm", "share": 50}, "added_cations_1e14_per_cm2": {"Mo": 3.63, "Tm": 3.63}, "method": "Learned potentials made this structure. NEP89 quenched the two films, and PET-MAD relaxed them, and then, with every mass set to 25 u, melted the middle of the stack at 5000 K, held it at 3200 K for 4.5 ps, cooled it to 1400 K in 9 ps and then to 100 K, and relaxed it. r²SCAN in our DFT code at 500 eV (PAW, Γ point, dipole correction) then relaxed it for up to 12 steps, towards 0.12 eV/Å. Atoms tagged 0 stayed where the potentials put them, and those tagged 2 moved as one body. The undoped stacks' and crystalline oxides' values were calculated beforehand in our DFT code, with the same PAW files. A threshold shift is the vacuum step of a blank, which is the same stack with a layer of HfO₂, less this stack's. The learned potential is poor for open 4f shells, so it melted Lu in place of Tm, and only the DFT relaxation tells the two apart. There Tm is trivalent, with its 4f electrons held in the core, so their levels are left out of the gap.", "check_against_measurements": "This method missed its check: for six elements, differences between mean shifts were 0.32 V off, where 0.25 was allowed and predicting no change gives 0.44. That supports a large change's direction, and not its size. The other quantities are unchecked. No measured shift was compared for Mo. No measured shift was compared for Tm.", "limits": "There is no silicon channel, gate metal or fixed charge, and the layer was put at the interface by hand. The potentials have no explicit long-range electrostatics. PET-MAD's energies favour large dipoles more than r²SCAN's do, so it probably exaggerates differences between layers. The slab's free faces can set its gap. The melt's height is fixed by an assumed volume for each oxide, which the added thickness mostly repeats.", "note": "This is one small glass. Its step scatters from glass to glass by 0.6 to 1.2 V, depending on the layer, so only the mean of many is a prediction. A state's shares are as our DFT code divides it among the atoms, and another division would give other shares.", "caution": "Some of these results are doubtful; see the notes after them.", "zero_of_the_shifts": "The blank only adds HfO₂ to HfO₂, which should shift nothing, yet its vacuum step lies 0.26 ± 0.05 V from that of the stack with no layer, for an unknown cause. So the zero of these shifts is unsure by about that much, and those from the blank were mostly more negative than the measured ones. This layer's mean shift is negative from the blank and positive from the stack with no layer, so the calculation doesn't show which way it moves a threshold.", "threshold_shift_of_all_cells_V": {"mean": -0.023, "standard_error": 0.073, "cells": 126, "mean_from_the_stack_with_no_layer": 0.239}, "r2SCAN": {"vacuum_step_hafnia_less_silica_eV": -1.521, "slab_gap_eV": 2.443, "highest_filled_state_shares": {"Si": 0.01, "O": 0.97, "Hf": 0.01, "Tm": 0.01, "Mo": 0.0}, "lowest_empty_state_shares": {"Si": 0.01, "O": 0.39, "Hf": 0.02, "Tm": 0.01, "Mo": 0.56}, "threshold_shift_V": -0.257, "largest_force_left_eV_per_angstrom": 0.269, "dopants": {"Mo": {"effective_coordination_number": 4.02, "oxygen_bond_angstrom": 1.789, "share_of_its_oxygens_on_Si": 0.12, "share_of_its_oxygens_on_Hf": 0.5}, "Tm": {"effective_coordination_number": 5.35, "oxygen_bond_angstrom": 2.232, "share_of_its_oxygens_on_Si": 0.43, "share_of_its_oxygens_on_Hf": 0.43}}, "Si_O_Si_bridges": 42, "oxygens_on_one_Si": 12, "O_O_bonds": 0}, "structure_from_the_learned_potentials": {"cell_angstrom": [10.5, 10.5, 30.0], "elements": "Si O O Si O O O O O O O O O O Si O O O O Si O Si O Si O O O Si O O Si O Si Si O O O O O Si O O Si Si Si Si Si O O O O O O Si Si O O O Si Si Si Si O O O O O O Si Si O O O O O Hf O O Hf Hf O O O Hf Hf O Hf O Hf O O Hf O O O O O O O O O O Hf Hf O Hf O Hf Hf Hf O O Hf O O O O O O O O Hf O O O O O O Hf O O Hf O Hf Hf O Hf O Hf Hf Hf O O O O Tm Mo O O Tm O Mo O O O O O O O O O O Tm Mo Mo O O Tm O O", "tags": "01100000110010110111111101010010011001101110101111100110110000110000011012222112121222122211122222122121112111112111221112112121122211112221212211111111111111111111111111", "positions_angstrom": [[5.218, 5.362, 8.017], [2.018, 8.737, 12.436], [8.198, 3.732, 9.307], [4.324, 3.213, 6.128], [1.137, 1.319, 5.944], [6.629, 0.207, 6.146], [0.399, 10.289, 8.098], [4.559, 6.758, 7.458], [1.031, 6.395, 11.529], [7.833, 0.46, 16.877], [2.836, 3.386, 5.486], [2.194, 7.564, 6.674], [1.061, 8.461, 9.926], [7.838, 1.337, 8.263], [1.47, 2.907, 9.438], [9.258, 6.012, 10.15], [4.456, 1.588, 6.257], [9.066, 9.208, 9.8], [5.93, 6.939, 11.605], [9.806, 1.607, 11.387], [5.129, 5.447, 9.636], [4.456, 9.799, 9.418], [3.834, 0.419, 10.451], [4.324, 2.045, 10.646], [0.028, 6.51, 5.525], [9.872, 0.059, 11.938], [10.154, 7.907, 7.679], [9.902, 6.377, 11.605], [5.563, 3.87, 5.252], [4.366, 4.037, 7.55], [3.528, 5.327, 13.694], [4.326, 9.26, 6.305], [7.028, 4.199, 5.954], [9.47, 4.76, 9.125], [9.639, 7.923, 12.063], [3.38, 8.829, 8.67], [7.637, 2.713, 6.162], [5.607, 8.984, 10.153], [3.004, 2.868, 10.068], [1.472, 2.885, 6.222], [3.367, 7.218, 10.69], [7.479, 9.235, 11.92], [6.028, 8.571, 11.674], [0.607, 7.782, 6.355], [1.888, 7.741, 11.14], [0.201, 0.11, 6.476], [9.001, 9.275, 11.436], [4.011, 5.196, 12.123], [8.289, 1.629, 10.763], [3.707, 3.742, 14.17], [4.402, 2.032, 12.256], [1.792, 2.91, 7.814], [9.182, 0.542, 6.165], [4.609, 6.197, 10.999], [7.457, 2.279, 9.549], [9.522, 5.233, 7.575], [5.825, 2.356, 9.947], [0.56, 1.811, 10.309], [10.381, 8.952, 8.911], [7.81, 1.194, 6.662], [5.103, 0.162, 6.698], [3.623, 8.076, 7.244], [0.447, 4.186, 9.551], [5.035, 9.108, 12.769], [5.194, 0.178, 8.306], [0.514, 9.245, 5.641], [6.644, 5.122, 7.249], [0.252, 3.848, 5.749], [9.777, 5.136, 5.988], [2.712, 9.678, 15.876], [2.093, 5.904, 14.058], [8.309, 4.967, 5.266], [3.8, 1.775, 20.884], [5.479, 8.343, 22.924], [5.48, 5.624, 22.739], [1.982, 6.878, 24.321], [1.981, 5.625, 22.739], [7.189, 1.709, 20.855], [9.027, 5.598, 20.671], [5.477, 1.623, 24.312], [9.001, 4.321, 19.17], [3.727, 0.33, 24.677], [3.758, 9.703, 20.83], [7.228, 9.461, 23.209], [0.229, 4.216, 23.227], [1.976, 3.098, 22.93], [3.721, 8.714, 18.908], [7.225, 2.77, 24.747], [8.976, 1.623, 24.315], [8.978, 3.101, 22.934], [2.026, 1.933, 19.045], [0.281, 3.012, 19.236], [0.179, 1.666, 20.766], [7.228, 8.025, 24.743], [1.972, 0.375, 22.726], [8.983, 5.629, 22.745], [8.975, 0.376, 22.726], [1.981, 8.345, 22.923], [7.662, 7.445, 17.711], [0.226, 2.77, 24.748], [5.477, 0.372, 22.725], [5.612, 4.472, 19.137], [3.728, 4.213, 23.219], [1.996, 0.597, 20.564], [0.257, 4.411, 21.113], [5.622, 5.76, 20.627], [3.73, 8.027, 24.742], [1.842, 5.727, 20.55], [7.211, 3.133, 19.39], [8.783, 3.88, 13.835], [5.147, 7.492, 19.82], [3.717, 4.831, 20.991], [5.479, 6.877, 24.322], [5.342, 0.954, 14.322], [2.314, 7.294, 19.367], [1.818, 4.451, 19.061], [7.225, 0.328, 24.682], [3.732, 5.582, 24.694], [1.276, 9.009, 16.164], [7.18, 9.683, 21.045], [1.851, 9.745, 19.029], [3.73, 9.461, 23.205], [7.248, 4.411, 21.121], [9.556, 7.739, 15.09], [7.23, 5.582, 24.699], [10.124, 7.056, 17.618], [8.98, 8.348, 22.931], [0.253, 9.646, 21.036], [8.976, 0.429, 20.587], [5.479, 3.097, 22.928], [0.237, 5.582, 24.702], [1.975, 1.623, 24.314], [10.462, 2.453, 17.273], [5.468, 0.619, 20.557], [7.102, 8.427, 19.312], [0.041, 6.919, 20.474], [0.23, 9.463, 23.207], [0.224, 0.328, 24.683], [8.982, 6.88, 24.328], [0.354, 8.419, 19.163], [7.228, 4.215, 23.224], [9.007, 9.356, 19.186], [3.726, 2.771, 24.743], [0.234, 8.026, 24.741], [8.939, 2.253, 15.071], [5.589, 0.567, 16.878], [8.755, 1.987, 16.825], [9.781, 2.721, 12.554], [5.274, 2.742, 16.052], [1.286, 7.797, 14.33], [9.029, 5.102, 15.64], [5.231, 2.703, 14.305], [5.648, 9.823, 18.828], [3.409, 8.396, 15.027], [6.776, 3.507, 13.729], [6.916, 6.809, 15.522], [3.658, 10.012, 17.186], [7.543, 3.181, 17.269], [8.846, 1.742, 18.999], [5.516, 1.879, 18.831], [5.852, 9.22, 15.694], [9.319, 5.438, 12.762], [3.733, 3.23, 19.332], [5.26, 7.566, 15.643], [8.84, 6.773, 16.343], [4.608, 7.381, 17.265], [2.716, 0.382, 14.81], [3.567, 10.471, 12.943], [7.478, 6.878, 20.546], [4.666, 6.168, 14.488]]}, "structure_after_r2SCAN": {"cell_angstrom": [10.5, 10.5, 30.0], "elements": "Si O O Si O O O O O O O O O O Si O O O O Si O Si O Si O O O Si O O Si O Si Si O O O O O Si O O Si Si Si Si Si O O O O O O Si Si O O O Si Si Si Si O O O O O O Si Si O O O O O Hf O O Hf Hf O O O Hf Hf O Hf O Hf O O Hf O O O O O O O O O O Hf Hf O Hf O Hf Hf Hf O O Hf O O O O O O O O Hf O O O O O O Hf O O Hf O Hf Hf O Hf O Hf Hf Hf O O O O Tm Mo O O Tm O Mo O O O O O O O O O O Tm Mo Mo O O Tm O O", "tags": "01100000110010110111111101010010011001101110101111100110110000110000011012222112121222122211122222122121112111112111221112112121122211112221212211111111111111111111111111", "positions_angstrom": [[5.218, 5.362, 8.017], [2.154, 8.672, 12.362], [8.202, 3.732, 9.307], [4.324, 3.213, 6.128], [1.137, 1.319, 5.944], [6.629, 0.207, 6.146], [0.399, 10.289, 8.098], [4.559, 6.758, 7.458], [0.994, 6.394, 11.613], [8.717, -0.108, 16.384], [2.836, 3.386, 5.486], [2.194, 7.564, 6.674], [1.054, 8.409, 9.918], [7.838, 1.337, 8.263], [1.494, 2.87, 9.422], [9.297, 6.016, 10.108], [4.456, 1.588, 6.257], [9.052, 9.21, 9.77], [5.904, 6.945, 11.636], [9.881, 1.539, 11.252], [5.225, 5.43, 9.62], [4.46, 9.792, 9.404], [3.841, 0.4, 10.437], [4.359, 2.02, 10.657], [0.028, 6.51, 5.525], [9.894, 0.018, 11.879], [10.154, 7.907, 7.679], [9.856, 6.352, 11.602], [5.563, 3.87, 5.252], [4.366, 4.037, 7.55], [3.816, 5.068, 13.615], [4.326, 9.26, 6.305], [7.028, 4.199, 5.954], [9.486, 4.741, 9.12], [9.523, 7.88, 12.021], [3.38, 8.829, 8.67], [7.637, 2.713, 6.162], [5.596, 8.923, 10.096], [3.018, 2.836, 10.093], [1.472, 2.885, 6.222], [3.344, 7.039, 10.654], [7.441, 9.288, 11.876], [6.012, 8.577, 11.626], [0.607, 7.782, 6.355], [1.899, 7.665, 11.102], [0.201, 0.11, 6.476], [8.97, 9.257, 11.404], [4.186, 4.972, 12.022], [8.324, 1.617, 10.744], [3.878, 3.507, 14.214], [4.494, 1.946, 12.26], [1.792, 2.91, 7.814], [9.182, 0.542, 6.165], [4.656, 6.119, 10.978], [7.472, 2.278, 9.545], [9.522, 5.233, 7.575], [5.846, 2.346, 9.943], [0.605, 1.676, 10.148], [10.381, 8.952, 8.911], [7.81, 1.194, 6.662], [5.103, 0.162, 6.698], [3.623, 8.076, 7.244], [0.445, 4.127, 9.569], [4.994, 9.146, 12.679], [5.194, 0.178, 8.306], [0.514, 9.245, 5.641], [6.644, 5.122, 7.249], [0.252, 3.848, 5.749], [9.777, 5.136, 5.988], [3.316, 9.16, 15.987], [2.418, 5.721, 13.947], [8.309, 4.967, 5.266], [4.813, 1.286, 20.417], [6.519, 7.784, 22.525], [6.52, 5.065, 22.34], [3.022, 6.32, 23.922], [3.021, 5.066, 22.34], [8.223, 1.158, 20.488], [10.087, 5.021, 20.263], [6.517, 1.064, 23.914], [10.012, 3.749, 18.741], [4.767, -0.229, 24.278], [4.861, 9.183, 20.561], [8.268, 8.902, 22.81], [1.269, 3.657, 22.828], [3.016, 2.539, 22.532], [4.759, 8.179, 18.68], [8.265, 2.212, 24.348], [10.016, 1.064, 23.916], [10.018, 2.543, 22.535], [3.02, 1.393, 18.568], [1.288, 2.446, 18.709], [1.18, 1.162, 20.305], [8.268, 7.466, 24.344], [3.012, -0.184, 22.327], [10.022, 5.071, 22.346], [10.015, -0.183, 22.327], [3.02, 7.786, 22.524], [8.465, 6.89, 17.325], [1.266, 2.211, 24.349], [6.517, -0.186, 22.326], [6.674, 3.938, 18.716], [4.768, 3.654, 22.82], [3.018, 0.166, 20.217], [1.292, 3.852, 20.712], [6.655, 5.179, 20.234], [4.77, 7.468, 24.343], [2.857, 5.151, 20.119], [8.246, 2.563, 19.007], [9.0, 3.674, 13.69], [6.191, 6.979, 19.583], [4.742, 4.264, 20.539], [6.519, 6.318, 23.923], [5.373, 0.777, 14.455], [3.364, 6.75, 19.012], [2.793, 3.92, 18.592], [8.265, -0.23, 24.283], [4.772, 5.023, 24.295], [1.992, 8.444, 16.682], [8.222, 9.136, 20.671], [2.957, 9.222, 18.882], [4.769, 8.903, 22.806], [8.282, 3.844, 20.726], [10.21, 7.401, 14.919], [8.27, 5.023, 24.3], [11.024, 6.322, 17.237], [10.02, 7.789, 22.532], [1.222, 9.132, 20.658], [10.019, -0.13, 20.176], [6.519, 2.538, 22.529], [1.277, 5.024, 24.304], [3.015, 1.064, 23.915], [11.337, 1.908, 16.752], [6.48, 0.11, 20.2], [8.105, 7.904, 19.025], [1.059, 6.336, 19.936], [1.27, 8.905, 22.808], [1.264, -0.23, 24.284], [10.022, 6.321, 23.929], [1.432, 7.933, 18.674], [8.268, 3.657, 22.826], [10.013, 8.773, 18.777], [4.766, 2.212, 24.344], [1.273, 7.467, 24.342], [9.548, 1.872, 14.637], [6.462, 0.056, 16.571], [9.616, 1.434, 16.351], [10.053, 2.732, 12.307], [5.517, 2.592, 16.23], [1.836, 7.659, 14.303], [9.694, 4.605, 15.377], [5.419, 2.535, 14.484], [6.659, 9.285, 18.464], [3.878, 7.881, 15.107], [6.993, 3.164, 13.835], [7.512, 6.255, 15.14], [4.53, 9.627, 16.983], [8.366, 2.573, 16.874], [9.82, 1.148, 18.551], [6.554, 1.313, 18.463], [6.506, 8.751, 15.235], [9.231, 5.326, 12.66], [4.767, 2.712, 18.735], [5.967, 7.079, 15.36], [9.661, 6.263, 16.12], [5.547, 6.92, 17.065], [2.735, -0.356, 14.844], [3.556, 10.491, 12.898], [8.53, 6.287, 20.106], [5.106, 5.746, 14.322]]}, "notes_on_the_results": {"known_limit": "Where our DFT code holds a lanthanide's 4f shell in the core, it uses pslibrary's PAW files with an added f projector. That projector was set by agreement with VASP, so a repeat in VASP isn't wholly independent. "}, "run_times": ["melt and quench of 2 cells with the learned potential PET-MAD, 64 runs (170 atoms): 2,460 to 6,256 s each on 4 vCPUs (AMD EPYC, Intel Xeon).", "r²SCAN relaxation in our DFT code, 127 runs (170 atoms): 142 to 1,276 s each on 16 vCPUs (AMD EPYC, Intel Xeon).", "HSE06 single point in our DFT code, 4 runs (170 atoms): 620 to 1,234 s each on 16 vCPUs (AMD EPYC, Intel Xeon)."]}